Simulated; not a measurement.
{"formula": "BaB2S4", "space_group": "Cc", "property": "spin–orbit splittings at the band edges", "method": {"name": "r²SCAN with spin–orbit coupling", "program": "dft", "known_error": "In our tests on 11 semiconductors with no atom heavier than tellurium, r²SCAN's split-off energies were typically 5% under the measured ones (in Carrier and Wei, arXiv:cond-mat/0403409), while its gaps are usually too narrow, and its spin splittings have had only one test against measurement (Sakano et al., arXiv:1205.3005)."}, "notes": ["The bands, and so the gap, were made self-consistent with spin–orbit coupling, with no atom moved.", "Coordinates of k are in the reciprocal axes of the conventional cell.", "The remaining notes are on the crystal's structure and ground state.", "The gap in r²SCAN is typically 20 to 30% too narrow, by our tests."], "values": {"r²SCAN_gap_without_the_coupling_eV": 3.04, "r²SCAN_gap_with_the_coupling_eV": 3.04, "valence_top_at": "near k = (0, 0.98, 0)", "conduction_bottom_at": "near k = (0.46, 0, −0.46)", "valence_spin_splitting_meV": 1, "valence_spin_splitting_coefficient_α_eV_Å": "under 0.05", "conduction_spin_splitting_meV": 4}, "structure": {"cell": {"a": 6.742, "b": 15.815, "c": 6.06, "beta": 110.28}, "sites": [["Ba", "4a", 0, 0.154, 0], ["B", "4a", 0.0717, 0.481, 0.9011], ["B", "4a", 0.3121, 0.1331, 0.5867], ["S", "4a", 0.1201, 0.2154, 0.537], ["S", "4a", 0.2487, 0.4876, 0.7144], ["S", "4a", 0.3169, 0.0498, 0.7939], ["S", "4a", 0.4776, 0.1351, 0.4041]], "relaxed_in": "r²SCAN", "starting_structure": "a measured one from the Crystallography Open Database"}, "ground_state": {"method": "r²SCAN", "program": "dft", "energy_above_hull_meV_per_atom": 0, "magnetic_order": "none"}, "notes_on_the_results": {"notes": ["Without the coupling, neither edge is a threefold level that lies clear of the other bands, so no split-off energy is given.", "Spins at the valence edge: the band's two branches lie within 1 meV of each other. Near the zone-boundary point k = (0, 1, 0) they have no splitting that is linear in k, or one with a coefficient under 0.05 eV Å.", "Spins at the conduction edge: the band's two branches lie 3.6 meV apart. The edge is a valley away from the k-points at which time reversal makes them meet, so it has no Rashba coefficient."]}, "run_times": {"this_property": ["r²SCAN+SOC single point with band energies (14 atoms, 36 k-points, with a search for the band edges): 4.4 min on 16 vCPUs (AMD EPYC)."]}}